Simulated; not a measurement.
{"formula": "SrCa2YAu4", "space_group": "R-3m", "property": "plasma frequency and Fermi velocity", "method": {"name": "r²SCAN", "program": "The DFT code and BoltzTraP2 26.3.1", "known_error": "In our tests on 28 metals, its plasma frequencies missed the measured ones by 13% in the median and were mostly too high, most of all in the magnets Fe and FeSn, at 1.7 and 2.6 times the measured."}, "notes": ["BoltzTraP2 interpolated the bands from 2128 irreducible k-points. The sums over the Fermi surface are at 300 K, without spin–orbit coupling. The plasma frequency is Drude's, unscreened. All electrons are taken to have one mean free path λ, which isn't calculated. Correlations that make electrons heavier are left out."], "structure": {"cell": {"a": 5.126, "c": 25.605}, "sites": [["Sr", "3a", 0, 0, 0], ["Ca", "6c", 0, 0, 0.2495], ["Y", "3b", 0, 0, 0.5], ["Au", "6c", 0, 0, 0.1316], ["Au", "6c", 0, 0, 0.3832]], "relaxed_in": "r²SCAN", "starting_structure": "a calculated one from the Alexandria database"}, "values": {"plasma_frequency_eV": 4.81, "rms_fermi_velocity_1e5_m_per_s": 5.91, "resistivity_times_mean_free_path_1e-16_ohm_m2": 13.3, "lowest_plasma_frequency_eV": 4.39, "highest_plasma_frequency_eV": 5.01, "resistivity_times_mean_free_path_along_best_axis_1e-16_ohm_m2": 12.3, "resistivity_times_mean_free_path_along_worst_axis_1e-16_ohm_m2": 15.8}, "ground_state": {"method": "r²SCAN", "program": "dft", "energy_above_hull_meV_per_atom": 46, "magnetic_order": "none"}, "notes_on_the_results": {"notes": ["The plasma frequency is 5.01 eV in the ab plane and 4.39 along c, with a root mean square of 4.81. On their own k-mesh, these sums have 0.62 states per eV and atom at the Fermi level.", "The resistivity times λ is 12.3 × 10⁻¹⁶ Ω m² in the ab plane and 15.8 along c, with a harmonic mean of 13.3."]}, "run_times": {"this_property": ["r²SCAN single point with band energies (8 atoms, 256 k-points, bands at 50 k-points): 19 s on 4 vCPUs (AMD EPYC).", "r²SCAN single point with band energies, 9 runs (8 atoms, 256 k-points): from 7 s (bands at 132 k-points) to 24 s (bands at 826 k-points) on 16 vCPUs (AMD EPYC), summing to 2.3 min.", "BoltzTraP2, band interpolation and Boltzmann transport, 5 runs (8 atoms, 5 bands): from 5 s (290 irreducible k-points) to 30 s (2,128 irreducible k-points) on 4 vCPUs (AMD EPYC), summing to 56 s.", "Together these used 42 vCPU-minutes."]}}